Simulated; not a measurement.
{"material": "amorphous Hf₀.₈Zr₀.₂O₁.₂₂N₀.₅₂ on Ge", "family": "amorphous insulators on silicon, germanium and other cubic channels", "design": {"channel": "Ge", "host": "Hf", "guest": "Zr", "share": 0.2, "nitrogen": 0.3}, "what": "one periodic stack of amorphous Hf₀.₈Zr₀.₂O₁.₂₂N₀.₅₂ and Ge(001), with two interfaces", "formula": "Hf37Zr9Ge88N28O66", "method": "A stack is periodic, with two abrupt interfaces on Ge(001), and has no native oxide, interlayer, hydrogen or fixed charge. The insulator has just enough extra anions to take the electrons of the faces' cut bonds. The insulator was melted and quenched between the faces by the learned potential PET-MAD, with every mass set to 25 u, under restraints that keep the channel whole, its back bonds free of anions, the anions apart and the film unpolarised. Then r²SCAN relaxed it for up to about eight steps at one k-point, with the channel's inner planes held, and lined up the two sides by the potentials at their atoms. The insulator's edges are medians over 6 cells of the glass alone, which PET-MAD quenched and r²SCAN relaxed. They are from PBE0 with 1/ε∞ of exact exchange, in one snapshot of PET-MAD's zero-point and 300 K vibrations. The channel's edges are HSE06's at r²SCAN's lattice, with the valence edge raised as spin–orbit coupling raises r²SCAN's. The code is our DFT code, but for the channel's lattice and spin–orbit shift and the glass's ε∞, which are VASP's.", "check_against_measurements": {"summary": "This method failed its check, against internal photoemission from one group on 12 channels and photoemission from seven groups on silicon. Between channels, a change in the insulator's conduction edge over the channel's valence edge was 0.68 eV off (root mean square), where 0.5 was allowed and predicting no change gives 0.70. A change of insulator was 0.69 eV off for electrons, against 0.64, and 0.87 for holes, against 0.92. Without silica, both were about twice as far off as predicting no change. Against internal photoemission, the conduction edges of insulators other than silica lay 0.5 eV too low on silicon, on average, and 0.5 eV too high on germanium. Barriers for holes were 0.7 eV too high on average, and Al₂O₃'s and HfO₂'s on silicon 0.9 to 2.3 eV too high. Nine of the alloy channels weren't compared, SiGe among them. The channel's gap, which the barrier for electrons subtracts, is unchecked, as are the density, the permittivity and the bonds.", "properties": {}}, "caveats": ["The potential feels no long-range field, and it sets where the ions near the interface end up, and so the interface's dipole. Melting eight pairs again in r²SCAN moved their mean barriers by up to 0.7 eV, and the standard errors leave that out.", "A stack has a gap if r²SCAN gives it over 0.3 eV at its one k-point. The others are averaged in, and the mean is unsound if they are the majority.", "By our own rule, a cell is partly crystallised if its cations' strongest Bragg peak is over half a perfect crystal's. Glassy ones have 0.15 to 0.4 of it, and some lie between.", "The hybrid's gaps of these glasses can miss those of real films by about 2 eV either way. Silica's is 9.9 eV against a measured 8.9 (Afanas'ev and Stesmans, 2000)."], "against_photoemission": "This very pair wasn't compared. In the check's HfO₂ on Ge, the insulator's conduction edge over the channel's valence edge is 0.52 eV above one group's measured value, and the barrier for holes is within 0.1 eV of what follows from that group's gap of the insulator. Nitrogen moves the valence edge, and this design may miss by another amount.", "this_stack": {"electron_barrier_ev": 1.972, "hole_barrier_ev": 1.73, "r2scan_gap_at_one_k_point_ev": 0.35}, "mean_of_all_stacks": {"electron_barrier_ev": 1.914, "hole_barrier_ev": 1.787, "percent_with_a_gap": 50.0}, "partly_crystallised": false, "strongest_bragg_peak_of_the_cations": 0.301, "mean_atom_of_the_channel_faces": {"bonds_to_insulator_anions": 1.875, "bonds_to_insulator_cations": 0.125, "bonds_along_the_face": 0.125, "share_with_under_four_bonds": 0.0}, "largest_force_left_ev_angstrom": 0.156, "quench_ps": 13.8, "structure_from_learned_potential": {"lattice_angstrom": [[11.361, 0.0, 0.0], [0.0, 11.361, 0.0], [0.0, 0.0, 30.832]], "sites_fractional": [["Ge", 0.9645, 0.9641, 0.4616], ["Ge", 0.2806, 0.2463, 0.4651], ["Ge", 0.0431, 0.5525, 0.4663], ["Ge", 0.2163, 0.7018, 0.4579], ["Ge", 0.5058, 0.0028, 0.4415], ["Ge", 0.7248, 0.2066, 0.4582], ["Ge", 0.4786, 0.4563, 0.47], ["Ge", 0.76, 0.7545, 0.4512], ["Ge", 0.1309, 0.3761, 0.4249], ["Ge", 0.3661, 0.1282, 0.4062], ["Ge", 0.1232, 0.8663, 0.4172], ["Ge", 0.3756, 0.604, 0.4182], ["Ge", 0.6291, 0.3726, 0.4176], ["Ge", 0.876, 0.1139, 0.4136], ["Ge", 0.6299, 0.8665, 0.4048], ["Ge", 0.8871, 0.6164, 0.4139], ["Ge", 0.0046, 0.2526, 0.3733], ["Ge", 0.2414, 0.9938, 0.3682], ["Ge", 0.0004, 0.7496, 0.3679], ["Ge", 0.2462, 0.4919, 0.3701], ["Ge", 0.5023, 0.2556, 0.3678], ["Ge", 0.7518, 0.0005, 0.3649], ["Ge", 0.4929, 0.7378, 0.3689], ["Ge", 0.7503, 0.4975, 0.3701], ["Ge", 0.125, 0.125, 0.3224], ["Ge", 0.375, 0.375, 0.3224], ["Ge", 0.125, 0.625, 0.3224], ["Ge", 0.375, 0.875, 0.3224], ["Ge", 0.625, 0.125, 0.3224], ["Ge", 0.875, 0.375, 0.3224], ["Ge", 0.625, 0.625, 0.3224], ["Ge", 0.875, 0.875, 0.3224], ["Ge", 0.0, 0.0, 0.2764], ["Ge", 0.25, 0.25, 0.2764], ["Ge", 0.0, 0.5, 0.2764], ["Ge", 0.25, 0.75, 0.2764], ["Ge", 0.5, 0.0, 0.2764], ["Ge", 0.75, 0.25, 0.2764], ["Ge", 0.5, 0.5, 0.2764], ["Ge", 0.75, 0.75, 0.2764], ["Ge", 0.125, 0.375, 0.2303], ["Ge", 0.375, 0.125, 0.2303], ["Ge", 0.125, 0.875, 0.2303], ["Ge", 0.375, 0.625, 0.2303], ["Ge", 0.625, 0.375, 0.2303], ["Ge", 0.875, 0.125, 0.2303], ["Ge", 0.625, 0.875, 0.2303], ["Ge", 0.875, 0.625, 0.2303], ["Ge", 0.0, 0.25, 0.1842], ["Ge", 0.25, 0.0, 0.1842], ["Ge", 0.0, 0.75, 0.1842], ["Ge", 0.25, 0.5, 0.1842], ["Ge", 0.5, 0.25, 0.1842], ["Ge", 0.75, 0.0, 0.1842], ["Ge", 0.5, 0.75, 0.1842], ["Ge", 0.75, 0.5, 0.1842], ["Ge", 0.125, 0.125, 0.1382], ["Ge", 0.375, 0.375, 0.1382], ["Ge", 0.125, 0.625, 0.1382], ["Ge", 0.375, 0.875, 0.1382], ["Ge", 0.625, 0.125, 0.1382], ["Ge", 0.875, 0.375, 0.1382], ["Ge", 0.625, 0.625, 0.1382], ["Ge", 0.875, 0.875, 0.1382], ["Ge", 0.0005, 0.9997, 0.0897], ["Ge", 0.2524, 0.2477, 0.0902], ["Ge", 0.0009, 0.4995, 0.09], ["Ge", 0.2556, 0.7484, 0.0887], ["Ge", 0.5007, 0.0002, 0.0921], ["Ge", 0.7499, 0.2535, 0.0931], ["Ge", 0.5023, 0.5017, 0.0902], ["Ge", 0.7521, 0.7519, 0.0888], ["Ge", 0.1301, 0.3732, 0.0439], ["Ge", 0.379, 0.1213, 0.0444], ["Ge", 0.1273, 0.8762, 0.0424], ["Ge", 0.4014, 0.6371, 0.0402], ["Ge", 0.6291, 0.3757, 0.0454], ["Ge", 0.8787, 0.1381, 0.0469], ["Ge", 0.6316, 0.8896, 0.044], ["Ge", 0.8775, 0.6264, 0.0414], ["Ge", 0.9905, 0.2634, 0.9958], ["Ge", 0.2786, 0.9755, 0.9975], ["Ge", 0.0257, 0.73, 0.9946], ["Ge", 0.2461, 0.5221, 0.0038], ["Ge", 0.5138, 0.2408, 0.999], ["Ge", 0.7273, 0.0499, 0.001], ["Ge", 0.5162, 0.7887, 0.9883], ["Ge", 0.773, 0.4756, 0.9976], ["Zr", 0.9487, 0.9439, 0.7249], ["N", 0.8794, 0.372, 0.9757], ["O", 0.2608, 0.8159, 0.8042], ["N", 0.4006, 0.6833, 0.6882], ["N", 0.4148, 0.3125, 0.4895], ["O", 0.3676, 0.9118, 0.6188], ["O", 0.6016, 0.7871, 0.9395], ["Hf", 0.1617, 0.8706, 0.6132], ["O", 0.5549, 0.3422, 0.8826], ["N", 0.7946, 0.3388, 0.6874], ["Zr", 0.3617, 0.9268, 0.9077], ["N", 0.7763, 0.2733, 0.7914], ["Hf", 0.1628, 0.3747, 0.6015], ["O", 0.1926, 0.065, 0.6265], ["O", 0.5647, 0.3368, 0.5645], ["N", 0.7293, 0.2497, 0.5141], ["Hf", 0.3751, 0.135, 0.8388], ["O", 0.0772, 0.2458, 0.574], ["N", 0.1456, 0.6315, 0.9821], ["O", 0.8012, 0.4207, 0.8661], ["N", 0.1143, 0.3292, 0.6719], ["Hf", 0.2202, 0.8522, 0.7396], ["Hf", 0.1713, 0.6197, 0.5565], ["Hf", 0.749, 0.3344, 0.5698], ["N", 0.3277, 0.1719, 0.6874], ["Zr", 0.6123, 0.1682, 0.8877], ["Hf", 0.7116, 0.6576, 0.7886], ["O", 0.3071, 0.4825, 0.6366], ["Hf", 0.6066, 0.3068, 0.7798], ["O", 0.5148, 0.5899, 0.5984], ["Hf", 0.1324, 0.4073, 0.7381], ["N", 0.2548, 0.5256, 0.8643], ["O", 0.8442, 0.6001, 0.6486], ["O", 0.744, 0.5143, 0.5581], ["O", 0.503, 0.5303, 0.5202], ["N", 0.258, 0.4672, 0.5538], ["O", 0.4402, 0.3194, 0.9584], ["Zr", 0.3612, 0.6746, 0.8464], ["Hf", 0.3718, 0.1032, 0.6234], ["Zr", 0.6488, 0.5039, 0.8878], ["O", 0.8156, 0.9925, 0.9591], ["Hf", 0.3958, 0.9126, 0.5412], ["Hf", 0.4444, 0.7375, 0.6227], ["Hf", 0.3594, 0.3534, 0.6798], ["O", 0.0159, 0.3097, 0.8534], ["O", 0.7153, 0.2111, 0.6137], ["O", 0.3548, 0.0931, 0.7772], ["N", 0.0155, 0.7119, 0.8402], ["Hf", 0.1484, 0.6095, 0.915], ["O", 0.2676, 0.7065, 0.6061], ["Hf", 0.1746, 0.3822, 0.8373], ["Hf", 0.9137, 0.3415, 0.9111], ["O", 0.2292, 0.769, 0.8875], ["Hf", 0.4531, 0.0834, 0.7266], ["N", 0.6, 0.1066, 0.4688], ["N", 0.5569, 0.1683, 0.8194], ["O", 0.373, 0.9202, 0.7151], ["O", 0.8334, 0.0313, 0.7632], ["O", 0.0492, 0.8568, 0.7747], ["Hf", 0.7703, 0.7274, 0.6842], ["Zr", 0.8649, 0.0244, 0.9004], ["Hf", 0.631, 0.6531, 0.547], ["O", 0.9831, 0.3026, 0.7537], ["N", 0.6072, 0.8202, 0.6557], ["O", 0.8995, 0.4055, 0.6007], ["O", 0.1658, 0.803, 0.6739], ["N", 0.2917, 0.4858, 0.7201], ["Hf", 0.4243, 0.4399, 0.5813], ["O", 0.7599, 0.9655, 0.5809], ["Hf", 0.6373, 0.2575, 0.6674], ["N", 0.2788, 0.2633, 0.8748], ["O", 0.8552, 0.7399, 0.745], ["O", 0.0171, 0.972, 0.5975], ["Hf", 0.9293, 0.4391, 0.6651], ["O", 0.2683, 0.4851, 0.9463], ["Hf", 0.8396, 0.212, 0.7329], ["O", 0.9534, 0.1088, 0.6947], ["O", 0.5743, 0.9533, 0.7472], ["Hf", 0.3823, 0.403, 0.905], ["Hf", 0.1233, 0.8607, 0.8415], ["Hf", 0.4707, 0.5508, 0.7401], ["O", 0.6239, 0.1475, 0.9695], ["N", 0.4683, 0.0641, 0.8916], ["O", 0.2245, 0.9439, 0.5542], ["O", 0.1659, 0.6812, 0.7398], ["O", 0.7994, 0.7287, 0.5641], ["O", 0.0187, 0.5346, 0.7113], ["Hf", 0.5405, 0.1998, 0.5236], ["Hf", 0.1516, 0.1275, 0.9031], ["O", 0.6604, 0.6838, 0.4851], ["Zr", 0.1345, 0.1452, 0.6807], ["O", 0.5341, 0.0823, 0.653], ["O", 0.4203, 0.9212, 0.479], ["O", 0.3272, 0.2742, 0.605], ["O", 0.7041, 0.0121, 0.8632], ["Hf", 0.8973, 0.6797, 0.886], ["N", 0.9807, 0.0128, 0.5156], ["N", 0.3896, 0.8752, 0.9721], ["O", 0.512, 0.3674, 0.646], ["O", 0.6757, 0.8363, 0.8081], ["O", 0.4658, 0.8112, 0.8673], ["O", 0.8299, 0.8463, 0.8895], ["O", 0.4916, 0.3708, 0.7299], ["N", 0.7184, 0.6555, 0.8602], ["O", 0.251, 0.0099, 0.8569], ["O", 0.8588, 0.849, 0.4821], ["Hf", 0.0083, 0.6596, 0.7729], ["O", 0.6085, 0.4954, 0.79], ["O", 0.871, 0.8671, 0.6752], ["O", 0.9967, 0.5191, 0.9028], ["O", 0.03, 0.0059, 0.8736], ["O", 0.2264, 0.3157, 0.7828], ["O", 0.0019, 0.7403, 0.9354], ["O", 0.8007, 0.1951, 0.8981], ["O", 0.71, 0.5235, 0.9469], ["Hf", 0.1104, 0.0885, 0.5508], ["O", 0.0376, 0.7562, 0.5801], ["Hf", 0.651, 0.8205, 0.877], ["N", 0.2307, 0.0298, 0.9452], ["Hf", 0.9022, 0.8871, 0.5588], ["Hf", 0.2315, 0.6204, 0.6771], ["Zr", 0.6749, 0.0228, 0.7937], ["O", 0.1298, 0.9995, 0.721], ["N", 0.6283, 0.6669, 0.7279], ["Hf", 0.6068, 0.956, 0.6062], ["Zr", 0.8993, 0.3893, 0.8087], ["O", 0.2566, 0.728, 0.5132], ["N", 0.0273, 0.213, 0.9396], ["O", 0.856, 0.5544, 0.788], ["O", 0.4754, 0.5582, 0.8854], ["O", 0.4238, 0.6516, 0.7876], ["N", 0.5343, 0.8123, 0.5666], ["O", 0.078, 0.5392, 0.6137], ["N", 0.4794, 0.0645, 0.5635], ["Hf", 0.5204, 0.8088, 0.7132], ["N", 0.6306, 0.1776, 0.7298], ["Hf", 0.9074, 0.5866, 0.5784], ["O", 0.2139, 0.1512, 0.5025], ["N", 0.0103, 0.5657, 0.5233], ["O", 0.0718, 0.4914, 0.7949]]}, "structure_after_r2scan": {"lattice_angstrom": [[11.361, 0.0, 0.0], [0.0, 11.361, 0.0], [0.0, 0.0, 30.832]], "sites_fractional": [["Ge", 0.9603, 0.9674, 0.4638], ["Ge", 0.2771, 0.2482, 0.4671], ["Ge", 0.0402, 0.5553, 0.4693], ["Ge", 0.2138, 0.7039, 0.4603], ["Ge", 0.5057, 0.0059, 0.4443], ["Ge", 0.7214, 0.2076, 0.4622], ["Ge", 0.4757, 0.4586, 0.4723], ["Ge", 0.7565, 0.7573, 0.4536], ["Ge", 0.1281, 0.3781, 0.4257], ["Ge", 0.3645, 0.13, 0.4073], ["Ge", 0.1213, 0.8682, 0.419], ["Ge", 0.3738, 0.6069, 0.4197], ["Ge", 0.6271, 0.3728, 0.4188], ["Ge", 0.8727, 0.117, 0.4148], ["Ge", 0.628, 0.8687, 0.4062], ["Ge", 0.8842, 0.6189, 0.4156], ["Ge", 0.0044, 0.253, 0.3734], ["Ge", 0.2411, 0.9943, 0.3689], ["Ge", 0.9999, 0.7498, 0.369], ["Ge", 0.2466, 0.4925, 0.3711], ["Ge", 0.5021, 0.2555, 0.3688], ["Ge", 0.7508, 0.0017, 0.3662], ["Ge", 0.4927, 0.738, 0.3696], ["Ge", 0.7498, 0.4976, 0.3709], ["Ge", 0.125, 0.125, 0.3224], ["Ge", 0.375, 0.375, 0.3224], ["Ge", 0.125, 0.625, 0.3224], ["Ge", 0.375, 0.875, 0.3224], ["Ge", 0.625, 0.125, 0.3224], ["Ge", 0.875, 0.375, 0.3224], ["Ge", 0.625, 0.625, 0.3224], ["Ge", 0.875, 0.875, 0.3224], ["Ge", 0.0, 0.0, 0.2764], ["Ge", 0.25, 0.25, 0.2764], ["Ge", 0.0, 0.5, 0.2764], ["Ge", 0.25, 0.75, 0.2764], ["Ge", 0.5, 0.0, 0.2764], ["Ge", 0.75, 0.25, 0.2764], ["Ge", 0.5, 0.5, 0.2764], ["Ge", 0.75, 0.75, 0.2764], ["Ge", 0.125, 0.375, 0.2303], ["Ge", 0.375, 0.125, 0.2303], ["Ge", 0.125, 0.875, 0.2303], ["Ge", 0.375, 0.625, 0.2303], ["Ge", 0.625, 0.375, 0.2303], ["Ge", 0.875, 0.125, 0.2303], ["Ge", 0.625, 0.875, 0.2303], ["Ge", 0.875, 0.625, 0.2303], ["Ge", 0.0, 0.25, 0.1842], ["Ge", 0.25, 0.0, 0.1842], ["Ge", 0.0, 0.75, 0.1842], ["Ge", 0.25, 0.5, 0.1842], ["Ge", 0.5, 0.25, 0.1842], ["Ge", 0.75, 0.0, 0.1842], ["Ge", 0.5, 0.75, 0.1842], ["Ge", 0.75, 0.5, 0.1842], ["Ge", 0.125, 0.125, 0.1382], ["Ge", 0.375, 0.375, 0.1382], ["Ge", 0.125, 0.625, 0.1382], ["Ge", 0.375, 0.875, 0.1382], ["Ge", 0.625, 0.125, 0.1382], ["Ge", 0.875, 0.375, 0.1382], ["Ge", 0.625, 0.625, 0.1382], ["Ge", 0.875, 0.875, 0.1382], ["Ge", 0.9985, 0.0007, 0.0913], ["Ge", 0.2498, 0.2497, 0.0918], ["Ge", 0.9977, 0.5016, 0.0911], ["Ge", 0.2537, 0.7492, 0.0894], ["Ge", 0.498, 0.0016, 0.0933], ["Ge", 0.7486, 0.2544, 0.0943], ["Ge", 0.4999, 0.5035, 0.0914], ["Ge", 0.7496, 0.7536, 0.0904], ["Ge", 0.1266, 0.3749, 0.0459], ["Ge", 0.3729, 0.1215, 0.0466], ["Ge", 0.122, 0.8771, 0.0441], ["Ge", 0.3974, 0.6369, 0.0409], ["Ge", 0.6241, 0.3752, 0.0476], ["Ge", 0.8768, 0.1382, 0.0487], ["Ge", 0.6279, 0.8893, 0.0459], ["Ge", 0.8707, 0.6271, 0.0431], ["Ge", 0.984, 0.2687, 0.9994], ["Ge", 0.2702, 0.9791, 0.0004], ["Ge", 0.0188, 0.7303, 0.9981], ["Ge", 0.2388, 0.5258, 0.0071], ["Ge", 0.5071, 0.2412, 0.0026], ["Ge", 0.7238, 0.0499, 0.0041], ["Ge", 0.5072, 0.7949, 0.9913], ["Ge", 0.765, 0.4765, 0.0009], ["Zr", 0.9378, 0.9478, 0.7285], ["N", 0.8707, 0.3731, 0.9797], ["O", 0.2507, 0.8162, 0.807], ["N", 0.3889, 0.6891, 0.6906], ["N", 0.4118, 0.3145, 0.4912], ["O", 0.3584, 0.9161, 0.6211], ["O", 0.5941, 0.7913, 0.9432], ["Hf", 0.1525, 0.8747, 0.615], ["O", 0.5449, 0.3452, 0.8876], ["N", 0.7827, 0.3416, 0.6914], ["Zr", 0.3533, 0.9302, 0.9102], ["N", 0.7648, 0.2791, 0.7951], ["Hf", 0.1535, 0.3807, 0.6034], ["O", 0.1829, 0.068, 0.6292], ["O", 0.5567, 0.3394, 0.5683], ["N", 0.7249, 0.2545, 0.5178], ["Hf", 0.3648, 0.1389, 0.8416], ["O", 0.0703, 0.2497, 0.5765], ["N", 0.1405, 0.6361, 0.9857], ["O", 0.7923, 0.4249, 0.8709], ["N", 0.1044, 0.3335, 0.6751], ["Hf", 0.2073, 0.8539, 0.742], ["Hf", 0.1651, 0.6257, 0.5579], ["Hf", 0.7416, 0.3397, 0.5733], ["N", 0.3154, 0.1745, 0.6898], ["Zr", 0.6038, 0.1717, 0.8899], ["Hf", 0.7001, 0.6611, 0.7913], ["O", 0.2984, 0.4868, 0.6384], ["Hf", 0.5954, 0.311, 0.7821], ["O", 0.5068, 0.5944, 0.6008], ["Hf", 0.1216, 0.4135, 0.7412], ["N", 0.2447, 0.5265, 0.8688], ["O", 0.8365, 0.6036, 0.6519], ["O", 0.736, 0.5196, 0.5626], ["O", 0.4989, 0.5328, 0.5224], ["N", 0.2513, 0.4723, 0.5562], ["O", 0.4308, 0.3203, 0.963], ["Zr", 0.3501, 0.6749, 0.8499], ["Hf", 0.3619, 0.106, 0.6254], ["Zr", 0.6375, 0.5079, 0.8916], ["O", 0.8131, 0.9938, 0.9625], ["Hf", 0.3881, 0.9161, 0.5428], ["Hf", 0.4355, 0.7424, 0.6243], ["Hf", 0.3468, 0.3563, 0.6818], ["O", 0.0062, 0.3112, 0.8572], ["O", 0.7066, 0.2144, 0.617], ["O", 0.3437, 0.0963, 0.7804], ["N", 0.0083, 0.7129, 0.8447], ["Hf", 0.1382, 0.6111, 0.9181], ["O", 0.2584, 0.7112, 0.6085], ["Hf", 0.1643, 0.3848, 0.8404], ["Hf", 0.9045, 0.3427, 0.9144], ["O", 0.2176, 0.7701, 0.8913], ["Hf", 0.4382, 0.0853, 0.7291], ["N", 0.5964, 0.1093, 0.4728], ["N", 0.5475, 0.1738, 0.8235], ["O", 0.3602, 0.9229, 0.7188], ["O", 0.8227, 0.0347, 0.7674], ["O", 0.038, 0.859, 0.7786], ["Hf", 0.7601, 0.7307, 0.6868], ["Zr", 0.855, 0.0237, 0.9026], ["Hf", 0.6249, 0.6584, 0.5495], ["O", 0.9726, 0.3057, 0.7578], ["N", 0.5981, 0.8246, 0.6579], ["O", 0.8928, 0.4092, 0.6041], ["O", 0.1552, 0.8093, 0.676], ["N", 0.2795, 0.4914, 0.7217], ["Hf", 0.4167, 0.4448, 0.5842], ["O", 0.7537, 0.9691, 0.5839], ["Hf", 0.6267, 0.2591, 0.6704], ["N", 0.2691, 0.2656, 0.8786], ["O", 0.8427, 0.7418, 0.7484], ["O", 0.008, 0.9765, 0.5991], ["Hf", 0.9172, 0.44, 0.6688], ["O", 0.2588, 0.4845, 0.9505], ["Hf", 0.8294, 0.2154, 0.7367], ["O", 0.9422, 0.1118, 0.6987], ["O", 0.5611, 0.956, 0.7502], ["Hf", 0.3725, 0.4046, 0.9088], ["Hf", 0.1139, 0.8628, 0.8441], ["Hf", 0.4588, 0.5542, 0.7415], ["O", 0.6173, 0.1458, 0.9745], ["N", 0.4594, 0.0673, 0.8951], ["O", 0.2176, 0.9498, 0.5568], ["O", 0.1508, 0.6833, 0.7412], ["O", 0.7921, 0.7331, 0.567], ["O", 0.9983, 0.5339, 0.7173], ["Hf", 0.5341, 0.2045, 0.5271], ["Hf", 0.1416, 0.1313, 0.9063], ["O", 0.6554, 0.6895, 0.4878], ["Zr", 0.123, 0.1481, 0.683], ["O", 0.5233, 0.0858, 0.6561], ["O", 0.4168, 0.9268, 0.4811], ["O", 0.3174, 0.2794, 0.6086], ["O", 0.6944, 0.0149, 0.8657], ["Hf", 0.8863, 0.6801, 0.8887], ["N", 0.9731, 0.0187, 0.5175], ["N", 0.3806, 0.8801, 0.9757], ["O", 0.5028, 0.3715, 0.6499], ["O", 0.6611, 0.8398, 0.8114], ["O", 0.4549, 0.8108, 0.8717], ["O", 0.8188, 0.8467, 0.8933], ["O", 0.4761, 0.3737, 0.7333], ["N", 0.7062, 0.6595, 0.8637], ["O", 0.2435, 0.0122, 0.8607], ["O", 0.8545, 0.8523, 0.4844], ["Hf", 0.9964, 0.6619, 0.7761], ["O", 0.5991, 0.4989, 0.7922], ["O", 0.858, 0.872, 0.6791], ["O", 0.9875, 0.5195, 0.908], ["O", 0.0213, 0.0075, 0.8777], ["O", 0.2161, 0.3212, 0.7857], ["O", 0.9879, 0.7392, 0.9398], ["O", 0.7911, 0.1959, 0.9029], ["O", 0.6968, 0.5241, 0.9512], ["Hf", 0.1036, 0.0931, 0.5527], ["O", 0.0291, 0.7602, 0.5817], ["Hf", 0.6402, 0.8243, 0.8794], ["N", 0.2221, 0.0339, 0.9485], ["Hf", 0.8945, 0.8909, 0.5604], ["Hf", 0.2216, 0.6253, 0.6782], ["Zr", 0.6622, 0.0268, 0.7955], ["O", 0.1188, 0.0037, 0.7248], ["N", 0.6162, 0.6731, 0.731], ["Hf", 0.6001, 0.9612, 0.6085], ["Zr", 0.8889, 0.393, 0.8123], ["O", 0.2546, 0.7346, 0.5154], ["N", 0.0239, 0.2195, 0.9443], ["O", 0.8456, 0.5595, 0.794], ["O", 0.4636, 0.5606, 0.8901], ["O", 0.4088, 0.6425, 0.7916], ["N", 0.5266, 0.8176, 0.5698], ["O", 0.0718, 0.5461, 0.616], ["N", 0.4711, 0.0689, 0.5663], ["Hf", 0.51, 0.8133, 0.7146], ["N", 0.6221, 0.1785, 0.7337], ["Hf", 0.8998, 0.5916, 0.5817], ["O", 0.2121, 0.155, 0.5054], ["N", 0.0034, 0.5675, 0.5261], ["O", 0.0618, 0.4954, 0.7991]]}, "definitions": "The barrier for holes is the channel's valence edge less the insulator's, and that for electrons is the insulator's conduction edge less the channel's. By our own rule, the glass's valence edge passes over one filled level for every 20 anions, which in oxides usually puts it 0.2 to 0.7 eV under the highest, and with nitrogen can put it further. Its conduction edge passes over up to as many empty levels that are spread over fewer than ten atoms.", "run_times": ["r²SCAN and HSE06 on the channel's crystal in our DFT code (8 atoms): 44 s on 16 vCPUs (Intel Xeon).", "melt, quench and vibrations of the glass with PET-MAD, 6 runs (96 atoms): 1,686 to 1,730 s each on 4 vCPUs (AMD EPYC).", "r²SCAN relaxation of the glass in our DFT code, 6 runs (96 atoms): 181 to 949 s each on 16 vCPUs (AMD EPYC, Intel Xeon).", "levels of the glass in our DFT code, once with HSE06 and twice with dielectric-dependent PBE0, 6 runs (96 atoms): 407 to 654 s each on 16 vCPUs (AMD EPYC, Intel Xeon).", "melt and quench of the insulator on the channel with PET-MAD, 10 runs (228 atoms): 990 to 1,280 s each on 16 vCPUs (AMD EPYC).", "r²SCAN relaxation of the stack in our DFT code, 10 runs (228 atoms): 233 to 1,246 s each on 16 vCPUs (AMD EPYC, Intel Xeon)."]}